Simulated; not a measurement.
{"formula": "Ce2PuO4Te", "space_group": "P4/mmm", "property": "orbital make-up of the electronic states", "method": {"name": "r²SCAN+U (U = 1 eV on Ce and 1 eV on Pu), with Löwdin's projections of the states", "program": "dft", "known_error": "We haven't tested it with a U on an f shell, and without a U another choice of orbitals often changes a share by 10 to 60% of itself, and typically moves a centre by 0.1 eV, or by 0.3 for an early metal's d and 0.7 for a metal's p."}, "notes": ["The DFT code projects the states on free atoms' orbitals, made orthogonal by Löwdin's method, and our own script averages over energy, so counts and shares are approximate.", "A shell's centre is the mean energy of the middle 80% of its filled states, over all its element's atoms, and its marks are the means around their 10% and 90% points. Its count includes its share of the bonds, so a formally empty shell has one too.", "What a shell has below the lowest energy that is counted, as in the 2s bands of N, O and F, is left out, so its count can be short.", "Energies are from the Fermi level, and states are counted down to −12 eV, or −17 for Te 5s. A shell may have gaps between its marks, so its centre is a mean and needn't be a level. Weight in a distant band can pull a mark far out, and the centre too.", "The U lowers the filled states of the shell that it acts on and raises the empty ones, so these figures depend on its size.", "In reality the 5f states of Pu are much changed by spin–orbit coupling and by correlation, which are left out, so their figures are only a rough guide.", "Densities of states are of both spins, and are converged to about 5%, except beside narrow peaks and in dips. Those at the Fermi level are averaged over about 0.1 eV, so beside a steep edge they take in its tail.", "The rest of the states lies in shells that aren't named, such as most elements' outer s, or in no orbital, as between the atoms. Most metals' empty p shells aren't projected on, so their neighbours' counts and shares take in part of that weight.", "The d shells of Ce and Pu are wide enough to take in part of the neighbours' states, so their weight in the filled states and at the Fermi level can be too high.", "These states are calculated without spin–orbit coupling, which would split Ce 4f and Te 5p.", "The remaining notes are on the crystal's structure and ground state.", "r²SCAN+U can choose the wrong magnetic order, or give one to a crystal that really has none."], "caution": "The crystal's structure or ground state is in some doubt; see the notes after the results.", "values": {"filled_shells": {"Ce 5d": {"electrons_per_atom": 1.4, "centre_eV": -4.28, "lower_mark_eV": -6.8, "upper_mark_eV": -2.1}, "Ce 4f": {"electrons_per_atom": 1.1, "centre_eV": -0.75, "lower_mark_eV": -3.8, "upper_mark_eV": -0.1}, "Pu 6d": {"electrons_per_atom": 1.3, "centre_eV": -5.03, "lower_mark_eV": -5.7, "upper_mark_eV": -3.6}, "Pu 5f": {"electrons_per_atom": 4.8, "centre_eV": -2.57, "lower_mark_eV": -4.3, "upper_mark_eV": -1.3}, "O 2p": {"electrons_per_atom": 4.7, "centre_eV": -4.22, "lower_mark_eV": -5.4, "upper_mark_eV": -2.9}, "Te 5s": {"electrons_per_atom": 1.7, "centre_eV": -10.86, "lower_mark_eV": -11.2, "upper_mark_eV": -10.1}, "Te 5p": {"electrons_per_atom": 4.6, "centre_eV": -2.36, "lower_mark_eV": -3.8, "upper_mark_eV": -1.1}}, "states_at_the_fermi_level_per_eV_per_atom": 0.35, "mean_states_per_eV_per_atom_in_ranges_from_the_fermi_level": {"−1.5 to 0 eV": 0.27, "−0.3 to 0 eV": 0.63, "0 to 0.3 eV": 0.41, "0 to 1.5 eV": 0.44}, "shares_at_the_fermi_level_percent": {"Pu 5f": 51, "Ce 4f": 38, "O 2p": 6, "Ce 5d": 2, "Te 5p": 1, "the rest": 1}, "states_at_the_fermi_level_per_eV_per_atom_of_its_element": {"Ce 5d": 0.026, "Ce 4f": 0.54, "Pu 6d": 0.011, "Pu 5f": 1.42, "O 2p": 0.039, "Te 5s": 0.002, "Te 5p": 0.035}}, "structure": {"cell": {"a": 3.979, "c": 9.238}, "sites": [["Ce", "2g", 0, 0, 0.2736], ["Pu", "1c", 0.5, 0.5, 0], ["O", "4i", 0, 0.5, 0.1461], ["Te", "1d", 0.5, 0.5, 0.5]], "relaxed_in": "r²SCAN+U (U = 1 eV on Ce and 1 eV on Pu)", "starting_structure": "a calculated one from the Alexandria database"}, "ground_state": {"method": "r²SCAN+U", "program": "dft", "energy_above_hull_meV_per_atom": 15, "magnetic_order": "ferromagnetic", "kind_of_order_is_decided_in_this_method": false}, "notes_on_the_results": {"notes": ["Within 1.5 eV of the Fermi level the density of states, per eV and atom and averaged over about 0.1 eV, is highest (2.31) at the upper end of that range. Unaveraged, it is under 0.002, as in a gap or a very light band, from about −0.74 to −0.39 eV.", "The remaining notes are on the crystal's structure and ground state.", "The ground state's moments on plutonium are the spins alone, without the orbital moments that spin–orbit coupling brings. The real moments on plutonium, and their order, may be quite different, or they may vanish.", "The magnetic order is undecided, since the lowest states are too close to rank with confidence.", "An order of the f orbitals strains the crystal by up to 0.4% and shifts atoms by up to 0.02 Å, which is averaged out in the structure that is given.", "The electrons with a U may settle in several states, and this is the lowest that a search found in this cell.", "The crystal comes out as a metal with its U, which suits insulators: a U favours moments, and an order of charges or orbitals that would open a gap can be missed."]}, "run_times": {"this_property": ["r²SCAN+U single point with density of states (8 atoms, 324 k-points, 2,023-point k-mesh for the density of states, spin-polarised): 1.7 min on 16 vCPUs (Intel Xeon)."]}}